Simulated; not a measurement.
{"formula": "La2CoGa4Sn2", "space_group": "I4/mmm", "property": "relaxed structure and formation energy", "method": {"name": "r²SCAN", "program": "dft", "known_error": "On magnetic metals in our tests, it missed measured formation enthalpies by 0.08 eV per atom and volumes by 2% on average. Its competing phases and elements may have used any of our builds. Put on one zero, their energies agreed within 0.13 meV per atom in nine of ten, but about one magnetic run in fifty ended in another state."}, "notes": ["A learned potential took the relaxation's first steps, and DFT finished it. No distortion of lower symmetry was looked for, except any that an order of spins or orbitals brings, so the crystal may be unstable against one.", "The values with spin–orbit coupling rest on a further run, with no atom moved and the spins started along c. All the others leave it out.", "The hull is built from a list of measured and predicted phases of these elements, in the same method. Most of those were relaxed by a learned potential and then loosely by DFT, which in a few left the potential's cell as it was.", "In our tests the cohesive energies of 22 transition metals missed by 0.4 eV per atom on average, and a compound carries its elements' errors in proportion.", "The states at the Fermi level are averaged over about 0.1 eV.", "Our list of phases has no other structure of this formula, so none was compared.", "r²SCAN puts the magnetic metals Cr, Fe and Co too low in energy beside many of their compounds, so one that has been made can seem unstable, most of all where that element is among its competing phases. In our tests, the formation energies of CoSb, Co₂P, Zr₂Co, HfCo₂, FeGe, FeSi and Cr₃Si lay about 0.1 to 0.2 eV per atom above measured ones, but those of Pt's alloys with Cr or Fe (CrPt₃, FePt, FePt₃ and Fe₃Pt) lay about as far below. r²SCAN puts grey tin, the reference for Sn, about 0.1 eV per atom too far below white tin, the metal (against the real difference in Mehl et al., arXiv:2010.07168). So a metal's formation energy can be about 0.1 eV too high for each Sn atom, as our fit to measured intermetallics also finds, with a wide scatter. That changes its energy above the hull only where elemental Sn is a competing phase."], "caution": "Some of these results are doubtful; see the notes after them.", "structure": {"cell": {"a": 6.515, "c": 9.132}, "sites": [["La", "4d", 0, 0.5, 0.25], ["Co", "2a", 0, 0, 0], ["Ga", "8h", 0.2715, 0.2715, 0], ["Sn", "4e", 0, 0, 0.2839]], "relaxed_in": "r²SCAN", "before_relaxation": {"source": "a calculated one from the Alexandria database", "space_group": "I4/mmm", "cell": {"a": 6.52, "c": 9.161}, "sites": [["La", "4d", 0, 0.5, 0.25], ["Co", "2a", 0, 0, 0], ["Ga", "8h", 0.2684, 0.2684, 0], ["Sn", "4e", 0, 0, 0.2822]]}}, "values": {"formation_energy_eV_per_atom": -0.496, "energy_above_hull_meV_per_atom": 113, "cohesive_energy_eV_per_atom": 3.88, "band_gap_eV": 0.0, "states_at_fermi_level_per_eV_per_atom": 0.39, "unenhanced_sommerfeld_coefficient_mJ_per_K2_per_mol_of_atoms": 0.92, "density_g_per_cm3": 7.31, "volume_Å3_per_atom": 21.54, "magnetic_order": "antiferromagnetic", "kind_of_order_is_decided_in_this_method": true, "net_moment_μB_per_formula_unit": 0.0, "formation_energy_with_spin_orbit_eV_per_atom": -0.497, "band_gap_with_spin_orbit_eV": 0.0, "states_at_fermi_level_with_spin_orbit_per_eV_per_atom": 0.39, "dimensions_of_bonding": 3, "is_polar": false, "nearest_neighbours_Å": {"Co–Ga": 2.5, "Co–Sn": 2.59, "La–Ga": 3.25}, "neighbours": {"La": "8 Ga at 3.25 Å and 4 Sn at 3.27 Å [cuboctahedron]", "Co": "4 Ga at 2.50 Å and 2 Sn at 2.59 Å", "Ga": "1 Co at 2.50 Å, 2 Sn at 2.89 Å, 2 Ga at 2.98 Å and 4 La at 3.25 Å", "Sn": "1 Co at 2.59 Å, 4 Ga at 2.89 Å and 4 La at 3.27 Å"}, "shortest_distances_of_other_pairs_Å": {"Sn–Sn": 3.95, "La–Co": 3.98}, "lowest_mixture_of_other_formulas": [{"formula": "LaGaSn", "space_group": "P3m1", "share_of_atoms": 0.667, "formation_energy_eV_per_atom": -0.811, "structure_is_from": "Alexandria"}, {"formula": "CoGa2", "space_group": "P4/mmm", "share_of_atoms": 0.333, "formation_energy_eV_per_atom": -0.204, "structure_is_by_analogy": true}], "energy_above_that_mixture_meV_per_atom": 113}, "notes_on_the_results": {"notes": ["The formation energy is relative to double hcp La, ferromagnetic fcc Co (lower in r²SCAN than its usual form), α-Ga and grey Sn.", "Only some starts reach its moments, and DFT often gives such a metal moments that the real one lacks, so this one's may not be real."]}, "run_times": {"relaxation_and_ground_state": ["The learned potential PET-OMat, first guess at the structure, which DFT may not use (9 atoms): 7 s on 4 vCPUs (AMD EPYC).", "r²SCAN single point, 11 runs: from 7 s (9 atoms, 192 k-points, light settings) to 22 s (9 atoms, 192 k-points, spin-polarised, light settings) on 4 vCPUs (AMD EPYC), summing to 2.5 min.", "r²SCAN single point, 4 runs (spin-polarised): from 12 s (18 atoms, 96 k-points, light settings) to 46 s (36 atoms, 64 k-points, light settings) on 16 vCPUs (AMD EPYC), summing to 98 s.", "r²SCAN relaxation, 2 runs (9 atoms, 192 k-points, 5 steps): 12 s each on 4 vCPUs (AMD EPYC).", "r²SCAN relaxation (18 atoms, 108 k-points, spin-polarised, 5 steps): 22 s on 16 vCPUs (AMD EPYC).", "r²SCAN single point with band energies (18 atoms, 256 k-points, bands at 109 k-points, spin-polarised): 49 s on 16 vCPUs (Intel Xeon).", "r²SCAN single point with density of states (18 atoms, 64 k-points, 512-point k-mesh for the density of states, spin-polarised): 33 s on 16 vCPUs (AMD EPYC).", "r²SCAN+SOC single point with density of states (18 atoms, 64 k-points, 512-point k-mesh for the density of states): 1.8 min on 16 vCPUs (AMD EPYC).", "Together these used 95 vCPU-minutes."]}}